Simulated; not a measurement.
{"formula": "Ba5Co5O14", "space_group": "C2", "property": "vacancy", "of": {"defect": "Co vacancy", "charge": 0}, "method": {"name": "r²SCAN+U (U = 2.3 eV on Co) supercell, relaxed in a fixed cell", "program": "dft", "known_error": ""}, "notes": ["Only the neutral defect was calculated, though in a crystal with a gap a charged one may cost less.", "An element's sites are numbered in the order in which the structure lists them.", "The remaining notes are on the crystal's structure and ground state.", "In our tests on oxides, the gap in r²SCAN with a U missed measured ones by 0.5 eV on average, and was about as often too wide as too narrow.", "r²SCAN+U can choose the wrong magnetic order, or give one to a crystal that really has none.", "With a U, an order of the d orbitals can distort a crystal far more than it really does."], "caution": "Some of these results are doubtful; see the notes after them.", "values": {"formation_energy_with_its_atom_put_in_its_element_eV": null, "element_as": null, "change_of_net_moment_muB": null}, "structure": {"cell": {"a": 9.828, "b": 5.663, "c": 11.868, "beta": 90.02}, "sites": [["Ba", "2a", 0, 0, 0], ["Ba", "4c", 0.1661, 0.4843, 0.7713], ["Ba", "4c", 0.1678, 0.4814, 0.4195], ["Co", "2b", 0, 0.9814, 0.5], ["Co", "4c", 0.0025, 0.9827, 0.2916], ["Co", "4c", 0.1672, 0.4839, 0.1388], ["O", "4c", 0.0712, 0.2004, 0.6009], ["O", "4c", 0.0707, 0.763, 0.6019], ["O", "4c", 0.0798, 0.2315, 0.1981], ["O", "4c", 0.08, 0.7446, 0.191], ["O", "4c", 0.1485, 0.981, 0.3967], ["O", "4c", 0.1643, 0.9862, 0.8011], ["O", "4c", 0.168, 0.4636, 0.9928]], "relaxed_in": "r²SCAN+U (U = 2.3 eV on Co)", "starting_structure": "a calculated one from the Materials Project"}, "ground_state": {"method": "r²SCAN+U", "program": "dft", "energy_above_hull_meV_per_atom": 2, "magnetic_order": "ferrimagnetic", "kind_of_order_is_decided_in_this_method": false}, "notes_on_the_results": {"notes": ["Those differ slightly, which adds to the error of any difference between the runs, and can by itself fail a check.", "Its energy isn't settled. It changes how the orbitals are filled over 5.4 Å away, so the supercell has left the crystal's state. In a supercell of 96 atoms that repeats every 11.3 Å, the calculation gave 3.90 eV for the vacancy on Co3, against Co's fitted energy. The cell's net moment changed by −3.00 μB. A lone vacancy's energy in this crystal may be very different, so nothing here counts as a value. A learned potential (PET-OMat) gave DFT its first guess. Two further starting structures for DFT, on one of the sites, had a new bond between two of the vacancy's anions. Those gave no clearly lower form.", "The remaining notes are on the crystal's structure and ground state.", "The crystal's relaxation began in space group P-3m1 with 24 atoms in the primitive cell, and didn't keep that symmetry.", "The magnetic order is undecided, since the lowest states are too close to rank with confidence."]}, "run_times": {"this_property": ["The learned potential PET-OMat, relaxations of a supercell with a vacancy (95 atoms, 3 defect positions): 1.9 min on 16 vCPUs (Intel Xeon).", "r²SCAN+U relaxation in a fixed cell, with its SCF unconverged, 2 runs (95 atoms, 6 k-points, spin-polarised): 17 min and 42 min (2 steps) on 16 vCPUs (AMD EPYC).", "r²SCAN+U relaxation in a fixed cell (95 atoms, 6 k-points, spin-polarised, 9 steps): 2.2 h on 32 vCPUs (AMD EPYC).", "r²SCAN+U relaxation in a fixed cell, 15 runs (6 k-points, spin-polarised): from 3.2 min (96 atoms, 7 steps) to 28 min (95 atoms, 29 steps) on 16 vCPUs (AMD EPYC), summing to 2.5 h.", "r²SCAN+U single point (24 atoms, 24 k-points, spin-polarised): 51 s on 4 vCPUs (AMD EPYC).", "r²SCAN+U single point, 2 runs (spin-polarised): 31 s (24 atoms, 72 k-points) and 16 min (95 atoms, 18 k-points) on 16 vCPUs (AMD EPYC).", "Together these used 130 vCPU-hours.", "Its runs, timed or not, include those on the perfect crystal, but not any shared ones behind its element's energy."]}}